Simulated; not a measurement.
{"formula": "MnPO3F·2H2O", "space_group": "P-1", "property": "magnetic ground state among collinear orders", "method": {"name": "r²SCAN+U+rVV10 (U = 1.7 eV on Mn)", "program": "dft", "known_error": "On oxides and halides with a U in our tests, it told rightly whether a magnet has a net moment or is an antiferromagnet in 158 of 184, missed measured ordered moments by 0.3 μB on average, and gave an order to 10 of 11 that really have none. Its competing phases and elements may have used one too. Put on one zero, their energies agreed within 0.13 meV per atom in nine of ten, but about one magnetic run in fifty ended in another state."}, "notes": ["The moments are spins alone, and a site's is that within a sphere whose radius is about 0.4 of its atom's shortest bond.", "A label such as O2 counts that element's sites, in the structure's order.", "In our tests on oxides of divalent Mn or Ni, the gap in r²SCAN with a U was mostly too narrow, by up to 1.8 eV."], "caution": "Some of these results are doubtful; see the notes after them.", "values": {"magnetic_order": "antiferromagnetic", "kind_of_order_is_decided_in_this_method": true, "net_moment_μB_per_formula_unit": 0.0, "site_moments_μB": {"Mn": [4.28, -4.28], "O2": [0.03, -0.03]}, "list_of_orders": [{"order": "the ground state's order (spins opposed in none of the Mn–Mn pairs at 3.35 Å, all at 4.88 Å, none at 5.44 Å and none at 5.60 Å)", "energy_meV_per_magnetic_atom": -1.7}, {"order": "spins opposed in none of the Mn–Mn pairs at 3.35 Å, all at 4.88 Å, none at 5.44 Å and all at 5.60 Å", "energy_meV_per_magnetic_atom": -1.7}, {"order": "spins opposed in none of the Mn–Mn pairs at 3.35 Å, none at 4.88 Å, all at 5.44 Å and all at 5.60 Å", "energy_meV_per_magnetic_atom": -1.3}, {"order": "spins opposed in none of the Mn–Mn pairs at 3.35 Å, none at 4.88 Å, all at 5.44 Å and none at 5.60 Å", "energy_meV_per_magnetic_atom": -1.2}, {"order": "spins opposed in all of the Mn–Mn pairs at 3.35 Å, none at 4.88 Å, all at 5.44 Å and none at 5.60 Å", "energy_meV_per_magnetic_atom": -1.1}, {"order": "parallel spins", "energy_meV_per_magnetic_atom": 0}]}, "structure": {"cell": {"a": 5.436, "b": 5.663, "c": 7.891, "alpha": 80.63, "beta": 75.77, "gamma": 71.15}, "sites": [["Mn", "2i", 0.0288, 0.2987, 0.1799], ["H", "2i", 0.2223, 0.5768, 0.4689], ["H", "2i", 0.2334, 0.8397, 0.4803], ["H", "2i", 0.2843, 0.6687, 0.185], ["H", "2i", 0.4691, 0.3926, 0.1965], ["P", "2i", 0.3524, 0.0859, 0.7992], ["O", "2i", 0.1967, 0.6947, 0.5536], ["O", "2i", 0.2057, 0.316, 0.8995], ["O", "2i", 0.2549, 0.86, 0.8679], ["O", "2i", 0.2855, 0.499, 0.2343], ["O", "2i", 0.3482, 0.9725, 0.2346], ["F", "2i", 0.2793, 0.1687, 0.6117]], "relaxed_in": "r²SCAN+U+rVV10 (U = 1.7 eV on Mn)", "starting_structure": "a calculated one from the Materials Project"}, "ground_state": {"method": "r²SCAN+U+rVV10", "program": "dft", "energy_above_hull_meV_per_atom": 10}, "notes_on_the_results": {"notes": ["By their coarse meshes of k-points, the list's energies can be several meV off.", "Spins are parallel out to 3.35 Å, and opposed in all of the Mn–Mn pairs at 4.88 Å and in none at 5.44 Å. The spins form alternating (011) layers, 4.6 Å apart.", "This is the lowest state found from 21 collinear starts. The list's distances and energies, per Mn, are from rougher runs with fewer k-points, on the structure relaxed from parallel spins. With the full k-points, and relaxed only where that promised a gain, this state lies 1.7 meV per Mn below parallel spins. Relaxing this order promised next to no gain, so its structure is the one to which the parallel start relaxed. The list leaves out further states, from −1.0 up."]}}